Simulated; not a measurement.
{"formula": "TiMn2", "space_group": "P6_3/mmc", "property": "relaxed structure and ground state", "method": {"name": "rVV10", "program": "VASP 6.6.1", "in_general": "The crystal is relaxed with density functional theory in VASP, a plane-wave PAW code, using rVV10, a nonlocal van der Waals functional, with spin. DFT starts from a learned potential's guess (PET-MAD or PET-OMat) where that lies near the starting structure, and from the starting structure too where the guess goes far. A few collinear magnetic orders are tried wherever a moment survives, and the relaxation keeps the starting symmetry unless such an order lowers it. All this is at 0 K, for perfectly ordered crystals, without zero-point energy, spin–orbit coupling or a Hubbard U. VASP gives the energies, forces and stresses, and our own optimiser moves the atoms and the cell, with the stress corrected for the finite cutoff."}, "structure": {"cell": {"a": 4.75, "c": 7.842}, "sites": [["Ti", "4f", "1/3", "2/3", 0.063], ["Mn", "2a", 0, 0, 0], ["Mn", "6h", 0.8279, 0.6558, 0.25]], "relaxed_in": "rVV10", "starting_structure": "a measured one from the Crystallography Open Database", "before_relaxation": {"space_group": "P6_3/mmc", "cell": {"a": 4.833, "c": 7.938}, "sites": [["Ti", "4f", "1/3", "2/3", 0.064], ["Mn", "2a", 0, 0, 0], ["Mn", "6h", 0.8279, 0.6558, 0.25]]}}, "values": {"volume_Å3_per_atom": 12.77, "density_g_per_cm3": 6.84, "formation_energy_eV_per_atom": -0.302, "band_gap_eV": 0.0, "magnetic_order": "none"}, "measured": ["Measured at an unlisted temperature: a = 4.833 Å and c = 7.938 Å (Portugaliae physica 17, 173, 1986; COD 1523418). The relaxed volume is 4.6% smaller. In the measured cell, the relaxed fractional coordinates put every atom within 0.01 Å of its measured place."], "notes_on_the_results": {"notes": ["Relaxed TiMn₂: space group P6_3/mmc, 12 atoms in the primitive cell, 12.77 Å³ per atom, 6.84 g/cm³", "Neighbours: Ti has 12 Mn at 2.79 Å and 4 Ti (3 at 2.91 and 1 at 2.93 Å). Mn1 has 6 Mn at 2.42 Å and 6 Ti at 2.79 Å [icosahedron]. Mn2 has 6 Mn (2 at 2.30, 2 at 2.42 and 2 at 2.45 Å) and 6 Ti at 2.79 Å [icosahedron].", "Formation energy: −0.302 eV per atom, from hcp Ti (space group P6_3/mmc) and antiferromagnetic γ-Mn (space group I4/mmm, not its usual form).", "Magnetism: no moments.", "This is the lowest state found from 16 collinear starts. On the structure relaxed from parallel spins, rougher runs with fewer k-points give the states these energies in meV per magnetic atom, by the share of Mn1–Mn1 pairs that are opposed: no moments, 0; none at 3.92 Å and 2/3 at 4.75 Å (0.2 μB on Mn), +1.7; all at 3.92 Å and none at 4.75 Å (0.2 μB on Mn), +2.2. The atoms that count as magnetic here are 1/4 of the Mn.", "Band gap (rVV10): none, so it is a metal. The density of states at the Fermi level, averaged over about 0.1 eV, is 1.46 per eV per atom."]}, "run_times": {"this_calculation": ["The learned potential PET-OMat, first guess at the structure, which DFT may not use (12 atoms): 8 s on 4 vCPUs (Intel Xeon).", "VASP, rVV10 single point, 22 runs (12 atoms): from 98 s (192 k-points, light settings) to 49 min (196 k-points, spin-polarised, light settings) on 16 vCPUs, summing to 4.0 h.", "VASP, rVV10 single point, 9 runs (24 atoms, spin-polarised): from 15 min (98 k-points, light settings) to 2.6 h (96 k-points, light settings) on 32 vCPUs, summing to 12 h.", "The learned potential PET-OMat, finite-difference Hessian to precondition DFT's relaxation, 10 runs: from 7 s to 10 s (both of those: 12 atoms) on 4 vCPUs, summing to 83 s.", "VASP, rVV10 relaxation, 9 runs (12 atoms): from 9.0 min (405 k-points, 4 steps) to 34 min (144 k-points, spin-polarised, 8 steps) on 16 vCPUs, summing to 2.9 h.", "VASP, rVV10 relaxation, 2 runs (24 atoms, 243 k-points, spin-polarised): 62 min (4 steps) and 1.9 h (6 steps) on 32 vCPUs.", "VASP, rVV10 single point, with its SCF unconverged (24 atoms, 96 k-points, spin-polarised, light settings): 1.9 h on 32 vCPUs (AMD EPYC).", "VASP, check of an input that wasn't run, unfinished: 2 s on 32 vCPUs (AMD EPYC).", "VASP, rVV10 single point with band energies (12 atoms, 405 k-points, bands at 88 k-points): 7.6 min on 16 vCPUs (AMD EPYC).", "Together these used 638 vCPU-hours."]}}